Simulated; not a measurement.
{"film": "Al3Sc", "face": "Al₃Sc(111)", "precursor": "ScBr3", "co_reactants": ["AlI3", "H2"], "about": "A calculated cycle of thermal atomic layer deposition (ALD), in growth on one face of the film itself, so it says nothing of nucleation on another material. Its values are calculated, and use a measurement only where they say so. The precursor and the process may never have been tried, and volatility wasn't calculated. * marks an adsorbed species, (g) a gas and (s) a solid. Formulas show which atoms are joined, and no multiple bonds.", "caveat": "In rev-vdW-DF2's tests of this slab with Cl, CO and an adatom, a finer k-mesh than the energies' moved an energy of adsorption by up to 0.03 eV (2.3%), a wider cell (where the site was the same) by 0.04 eV (2.8%), and more held layers by 0.11 eV (7.6%), where the percentages are of those energies' mean size.", "series": ["Thermal ALD on Al₃Sc(111) with AlI3 and then H2, in which the metal's precursor changes", "Thermal ALD on Al₃Sc(111) from ScBr3, in which the co-reactant changes", "Thermal ALD from ScBr3 and AlI3 and then H2, in which the film or its face changes"], "conditions": "ScBr3 at 10 Pa for 2 s, then AlI3 at 100 Pa for 10 s, then H2 at 100 Pa for 10 s, each followed by 5 s in vacuum. Single ScBr3 units are in equilibrium with larger molecules, which are taken to land as such units with no barrier. Single AlI3 units are in equilibrium with larger molecules, which are taken to land as such units with no barrier.", "method": {"slab": "The slab was cut from the crystal at rev-vdW-DF2's lattice (a = 4.094 Å), and is 7.3 Å thick, with its lowest 50% of atoms held and Al and Sc outermost. In rev-vdW-DF2 it had the lowest surface energy of 9 endings of 5 low-index faces that aren't polar, each in its smallest cell, at chemical potentials midway between those of the film's equilibria with its two neighbouring solids.", "dft": "Plane-wave PAW DFT in our DFT code. Each adsorbed fragment and each step was calculated alone on a slab about 11 to 14 Å wide. Learned potentials proposed poses and paths, and rev-vdW-DF2 gave the structures and the adsorbates' harmonic vibrations. r²SCAN+rVV10, optB88-vdW and RPBE are single points on those. optB88-vdW is close kin to rev-vdW-DF2, so their agreement shows little. RPBE has no dispersion, and can leave a molecule unbound on those structures, which acts as a false barrier to its landing, so its kinetics means little for bulky precursors.", "network": "The steps were listed by rule: the loss of each ligand, the scissions of small fragments, chosen transfers of H and of ligands, and the ways to volatile products. A step outside that list may be faster. A metal complex or silane that any of our cycles doses is taken only in the pose in which it lands, even where a step makes it on the face. Some have a form that is lower by 0.2 to about 2 eV, so such a step can be far too slow. The co-reactant by itself runs on all this cycle's steps, which depend on the precursor's ligands, so its own deposit, and whether growth counts as self-limited, can differ greatly between cycles on one face.", "rates": "Harmonic transition-state theory, on the adsorbates' own modes less a saddle's lowest, with those under 50 cm⁻¹ raised to that, and ideal gases with their full entropy. There's no tunnelling, and equivalent paths count once. Diffusion and a molecule's landing in its adsorbed state are assumed to have no barrier. An atom joins or leaves a solid, with no barrier, as a bare adatom. On a flat face a lone one usually lies well above the solid, so the last ligand may leave more easily at a real step or island. A metal atom can also do so with one of the face's O, as at a kink, and in a further run with one halogen. Either can give etching, which may or may not be real. Where DFT's layers of a compound film's own elements, or of Al or Zn, gather into islands, atoms also pass straight between those and the solids, which can speed etching as well as growth, though a step's values are a lone adatom's. Other atoms first have to leave theirs.", "simulation": "Our own mean-field rate equations, with 15 sites a nm² and nothing fitted to measurements, ran from the clean face for up to 100 cycles. Residues can go on building up for thousands, so even a growth that isn't marked as still changing may later fall, or stop. By-products never return, one with a metal, Si or B but no C or H leaves no faster than its vapour pressure in that functional allows (where it isn't also a reactant, and the calculated solids and 100 Pa of O2 can make it up; RPBE's is often many powers of ten above the others', and can give false etching), and the face keeps its structure. In a cycle, residues stay on top and block the face, and a solid that their chemical potentials favour is only noted. The precursor was also run by itself, on the steps that all its cycles on this face share, and once more with its metal's carbides, nitrides, oxides and phosphides free to grow and one atomic layer of the film within reach. Any carbon of its own can also become graphite, with no barrier, in a third such run, and in no other. In those three its own O, and its N except on a nitride, are crowded as its other fragments are. No other solid has a surface of its own, so the model can miss the growth of an oxide that ends a real window. The cycles ended sooner only where they repeated exactly, or were very slow to integrate. Any others are marked as still changing if their deposit varied by over 5% plus 0.005 atoms a nm² in the last 30, unless they swing. A swing's mean can depend on the time steps. The metal and each calculated compound of the film's two elements can grow, with no barrier to nucleation or to mixing, though a bare metal atom reaches a compound only through its pure solid, and one atomic layer of the earlier film can react in each cycle, or in the whole of a reactant's run by itself. Many windows rest on that depth. Bare foreign adatoms that are under 1e-20 a site name no solid, unless the face also holds islands of them, or bare carbon chains.", "crowding": "A fragment's binding weakens as in DFT's layers of it, or of one with the same two or more atoms other than H, and steeply beyond the densest, which a small cell can make too sharp for a large ligand. Any other, and NH3, is raised by the layer's spreading pressure times its van der Waals footprint, and if it's volatile by at most its binding. Any attraction in DFT's layers is left out, unless single atoms gather into islands. A gas with a calculated vapour pressure counts as volatile above 1e-4 Pa, a sharp switch that can itself start or stop the growth. Only this cycle's own layers lend their curves, so another cycle on this face may crowd the same fragment differently. A molecule that may lie on top of the layer takes almost no room, so one that evaporates slowly can pile up past a layer. A metal complex's saddle is raised as its reactants are, and any other by the mean of its two sides. There are no hydrogen bonds between unlike species, so NH3 and H2O are hindered too much. In 5678 of our rev-vdW-DF2 calculations of a fragment or a saddle in a layer of another, made after this rule was chosen, the mean rise was 0.52 eV, and 0.80 eV by this rule, whose mean error was 0.50 eV (77% of the rises' mean size). 40% of those layers were of O, CO, Cl or F, and 75% on pure metals. A full layer can jam, since a step's products need their whole size in it, which can give a false lack of growth. Growth can be very sensitive to those sizes: making one residue 7% smaller cut one cycle's a hundredfold, and giving fragments that differ only in H their own sizes, in place of one, moved some onsets by over 200 K, in several functionals alike. The model also assumes that H crowds only H, that bare metal atoms crowd only each other, that a co-reactant's own O, N, halogen, Si, B, Al or Zn species crowd only each other (but for O beside a halide or oxide precursor), and that all the rest crowd each other. In DFT's layers those groups do crowd each other. The assumption stands in for a real layer's defects and for reactions on top of it, so the groups' amounts can add up to more than a real face holds. One further run has a single group."}, "checks_against_measurements": ["This model missed our pass mark against published processes (70% of each outcome right, and temperatures within 50 K, better than guessing their median and 75% in order). So did an earlier version, whose cases guided its changes. It ran at its own doses, on flat faces, and is fitted to no case, but wasn't built blind to any. Growth counted, self-limited or not, at any temperature that the paper tried, unless one foreign solid stayed favoured. The figures are rev-vdW-DF2's. Its new cases are too few for a pass. Of 6 processes that grew the metal, it grew it in 3, but all of those are just old cases with one more dose. In 6 that grew an oxide or a nitride, it grew no metal, but nothing else either. For 7 precursors, its temperatures of decomposition were a mean 219 K from the published ones (42% of the absolute temperature; +162 K with its sign), or 120 K (23%; +40 K) if their carbon can become graphite, against 85 K for guessing their median. Many of the published ones are only upper bounds, and one is disputed. On the old cases, which are no test of the changes, it grew the metal in 19 of the 24 that did (RPBE in 4, and rev-vdW-DF2 in 2 if every adsorbate crowds every other), and wrongly in 3 of the 11 that didn't. It was off by 78 K (16%; +58 K) in 18 lowest reported temperatures of growth, against 47 K for guessing, and by 267 K (50%; +255 K) in 8 of decomposition, or 126 K (24%; +37 K) with graphite, against 86 K. Temperatures outside 50 to 650 °C count as those ends, and without graphite 9 of the 15 precursors didn't decompose below 650 °C. Most of the processes that grew the metal burn the ligands of Ru, Rh or Ir, and none confirms the model's growth from a chloride, or of a silicide or an aluminide.", "Against the tabulated enthalpies of 26 whole reactions of 12 precursors (halides, carbonyls and RuO₄), for each molecule of precursor, the mean absolute error was 1.57 eV (47% of the mean size) in rev-vdW-DF2, 1.59 (47%) in r²SCAN+rVV10, 1.94 (57%) in optB88-vdW and 1.76 (52%) in RPBE. Every one was too far uphill in every method, so the methods' spread doesn't show this error. VASP repeated three of them in all but RPBE, and was a further 0.05 to 0.36 eV uphill (2% to 13% of the error). In rev-vdW-DF2, 93 differences between them of over 0.3 eV (5.1 on average) were 15% off, and 95% had the right sign. So rev-vdW-DF2 missed our pass mark (0.5 eV and 15%). For 3 that burn two precursors' ligands, the mean absolute error was 5.53 eV (8.9% of the mean size) in rev-vdW-DF2, 4.46 (7.1%) in r²SCAN+rVV10, 5.67 (9.1%) in optB88-vdW and 4.88 (7.8%) in RPBE. So rev-vdW-DF2 missed our pass mark (the same).", "Against 15 barriers of small molecules on Ru, Rh, Ir and NiAl, derived from measurements (three are those of functionals that match molecular beams, one of them RPBE), the mean absolute error was 0.41 eV (46% of the mean size) in rev-vdW-DF2, 0.50 (55%) in r²SCAN+rVV10, 0.35 (39%) in optB88-vdW and 0.16 (18%) in RPBE. On average rev-vdW-DF2 put the 7 from the gas 0.56 eV (77%) too low, the 5 splittings on the surface 0.29 eV (31%) too low and the 3 recombinations 0.28 eV (22%) too high. In rev-vdW-DF2, 29 differences between them of over 0.2 eV (0.87 on average) were 58% off, and 86% had the right sign. So rev-vdW-DF2 missed our pass mark (0.2 eV and 25%, with differences under 50% off and 85% right in sign). RPBE met it. Trends between faces are barely tested. No measured case had a halogen, a precursor or a large ligand, or was on Mo or a silicide.", "Against 9 binding energies of H, O and small molecules on Ru, Rh and Ir, derived from measurements, the mean absolute error was 0.33 eV (29% of the mean size) in rev-vdW-DF2, 0.49 (43%) in r²SCAN+rVV10, 0.33 (29%) in optB88-vdW and 0.29 (25%) in RPBE. In rev-vdW-DF2, all of them were too strong. RPBE's error is mostly that of NH₃ and two alkanes, which it binds too weakly or not at all. In rev-vdW-DF2, 7 differences between them of over 0.2 eV (0.61 on average) were 25% off, and 100% had the right sign. So rev-vdW-DF2 missed our pass mark (0.2 eV and 25%, with differences under 50% off and 85% right in sign). Trends between faces are barely tested. No measured case had a halogen, a precursor or a large ligand, or was on Mo or a compound."], "this_network": {"fragments": 35, "steps": {"with a saddle": 38, "with no saddle on their lowest proposed path": 6, "with an estimated top": 2, "dropped, since a fragment of theirs falls apart by itself": 2, "left out for want of a value": 1}, "layers": 5, "left_out": ["AlI3* + ScBr3* → AlBrI3* + ScBr2*"]}, "how_steps_are_given": "Each functional's list is the reaction energy and the barrier (electronic, in eV), and log10 of the rate constant per second at 200, 300 and 400 °C. All are for the bare face, and count from reactants that lie apart, so crowding changes them. A rate is the constant times each reactant's coverage, and a landing's is for one site at its dose's pressure. The bonds and the prefactor are rev-vdW-DF2's, and the prefactor goes with the electronic barrier at 300 °C. The lists of fastest steps rank only scissions, chosen transfers and desorption, and not additions or most other reverse steps, which may be faster.", "cycle": {"simulation": "rev-vdW-DF2's at 400 °C", "outcome": "etching; a dose converts or removes nearly all of the main solid within reach, so the amounts may depend on that assumed depth", "route": "A closed route for one unit of film, which doesn't run at any useful rate. It's pieced together from the commonest steps in any of that simulation's cycles, with a preference for taking up a co-reactant and for ordinary by-products.", "net": {"reaction": "1/2 [ScBr3]2(g) + 3 [AlI3]2(g) + 6 H2(g) → Al3Sc(s) + 3 AlBrI2(g) + 12 HI(g)", "electronic energy, and free energy at 200, 300 and 400 °C with each gas at 1 bar, in eV": {"rev-vdW-DF2": [14.32, 9.75, 8.91, 8.09], "r²SCAN+rVV10": [15.33, 10.76, 9.92, 9.09], "optB88-vdW": [15.3, 10.73, 9.89, 9.07], "RPBE": [13.14, 8.57, 7.73, 6.91]}, "agreement": "The functionals agree on the sign at 300 °C, where they differ by up to 2.19 eV, or 24% of its mean size.", "by_other_methods": {"about": "Enthalpy at 298 K, partly from measurement. The gases and the solid's free atoms are in each method, in Gaussians, with rev-vdW-DF2's vibrations. The atoms condense by their elements' measured enthalpies of sublimation (CRC Handbook, 2000), and a compound forms from its elements in rev-vdW-DF2. It has no spin–orbit coupling, whose lowering of a heavy atom would put deposition further downhill. No rate or simulation uses it. Against the tabulated enthalpies of 12 reductions of gaseous halides and oxides by H₂, the mean absolute error was 0.46 eV (20% of the mean size) in ωB97M-V, 0.55 (23%) in ωB97M(2) and 0.35 (15%) in CCSD(T). So ωB97M-V missed our pass mark (0.5 eV and 15%). On the 26 reactions by which the slabs' methods were checked, the mean absolute error was 0.72 eV (21% of the mean size) in ωB97M-V, 0.85 (25%) in ωB97M(2) and 0.32 (9.4%) in CCSD(T). On the 3 that burn ligands, the mean absolute error was 1.68 eV (2.7% of the mean size) in ωB97M-V, 1.68 (2.7%) in ωB97M(2) and 0.32 (2.1%) in CCSD(T) (on the 1 that gave a value). No scored case had Rh or Ir.", "enthalpy_at_25_°C_eV": {"CCSD(T)": 14.97, "ωB97M-V": 14.5, "ωB97M(2)": 14.93}}}, "doses": [{"dose": "ScBr3", "sum": "1/2 [ScBr3]2(g) → ScBr3*", "steps": [{"step": "[ScBr3]2(g) → 2 ScBr3*", "times": "1/2", "rev-vdW-DF2": [-4.5, 0.0, 3.5, 3.5, 3.3], "r²SCAN+rVV10": [-4.66, 0.0, 3.5, 3.5, 3.4], "optB88-vdW": [-4.59, 0.0, 3.5, 3.5, 3.4], "RPBE": [-2.47, 0.0, 3.5, 2.8, 1.2]}]}, {"dose": "AlI3", "sum": "3 [AlI3]2(g) + ScBr3* → Al3Sc(s) + 3 AlBrI2(g) + 12 I*", "steps": [{"step": "[AlI3]2(g) → 2 AlI3*", "times": "3", "rev-vdW-DF2": [-4.04, 0.0, 3.1, 1.4, 0.2], "r²SCAN+rVV10": [-3.93, 0.0, 4.0, 2.5, 1.1], "optB88-vdW": [-4.05, 0.0, 3.4, 1.7, 0.4], "RPBE": [-1.91, 0.0, -0.9, -1.9, -2.6]}, {"step": "AlI3* → AlI2* + I*", "times": "6", "rev-vdW-DF2": [-0.07, 0.19, 10.4, 10.7, 11.0], "r²SCAN+rVV10": [-0.09, 0.18, 10.4, 10.8, 11.0], "optB88-vdW": [-0.05, 0.2, 10.3, 10.6, 10.9], "RPBE": [-0.08, 0.14, 10.9, 11.1, 11.3], "bonds_at_the_saddle": "Al–I 3.14 Å", "log10_prefactor": 12.4}, {"step": "ScBr3* + AlI2* → AlBrI2* + ScBr2*", "rev-vdW-DF2": [0.71, 0.71, 5.6, 7.0, 8.0], "r²SCAN+rVV10": [0.75, 0.75, 5.2, 6.7, 7.7], "optB88-vdW": [0.74, 0.74, 5.3, 6.7, 7.8], "RPBE": [0.7, 0.7, 5.7, 6.9, 7.7], "bonds_at_the_saddle": "Sc–Br 3.23 Å, Br–Al 2.60 Å", "log10_prefactor": 13.3}, {"step": "ScBr2* → ScBr* + Br*", "rev-vdW-DF2": [0.84, 0.92, 2.7, 4.4, 5.6], "r²SCAN+rVV10": [0.9, 1.03, 1.6, 3.5, 4.8], "optB88-vdW": [0.88, 0.93, 2.6, 4.3, 5.5], "RPBE": [0.88, 0.94, 2.5, 4.3, 5.5], "bonds_at_the_saddle": "Sc–Br 4.42 Å", "log10_prefactor": 12.5}, {"step": "AlI2* → AlI* + I*", "times": "3", "rev-vdW-DF2": [-0.18, 0.08, 11.6, 11.7, 11.8], "r²SCAN+rVV10": [-0.33, 0.04, 12.0, 12.1, 12.1], "optB88-vdW": [-0.16, 0.09, 11.5, 11.7, 11.8], "RPBE": [-0.38, 0.0, 13.0, 13.0, 12.9], "bonds_at_the_saddle": "Al–I 3.06 Å", "log10_prefactor": 12.4}, {"step": "ScBr* → Sc* + Br*", "rev-vdW-DF2": [0.92, 1.0, 1.8, 3.7, 5.0], "r²SCAN+rVV10": [1.03, 1.15, 0.2, 2.4, 3.9], "optB88-vdW": [0.96, 1.01, 1.7, 3.5, 4.9], "RPBE": [1.0, 1.06, 1.2, 3.2, 4.5], "bonds_at_the_saddle": "Sc–Br 4.33 Å", "log10_prefactor": 12.5}, {"step": "AlI2* + Br* → AlBrI2*", "times": "2", "rev-vdW-DF2": [0.06, 0.29, 9.3, 9.8, 10.2], "r²SCAN+rVV10": [0.07, 0.29, 9.3, 9.8, 10.2], "optB88-vdW": [0.04, 0.25, 9.7, 10.2, 10.5], "RPBE": [0.05, 0.21, 10.1, 10.5, 10.8], "bonds_at_the_saddle": "Al–Br 3.35 Å", "log10_prefactor": 12.4}, {"step": "AlBrI2* → AlBrI2(g)", "times": "3", "rev-vdW-DF2": [2.38, 2.38, -7.5, -3.3, -0.4], "r²SCAN+rVV10": [2.39, 2.39, -7.7, -3.4, -0.5], "optB88-vdW": [2.4, 2.4, -7.8, -3.5, -0.5], "RPBE": [1.19, 1.19, 5.2, 7.2, 8.6], "log10_prefactor": 17.6}, {"step": "AlI* → Al* + I*", "times": "3", "rev-vdW-DF2": [-0.26, 0.03, 12.3, 12.3, 12.3], "r²SCAN+rVV10": [-0.19, 0.21, 10.3, 10.7, 11.0], "optB88-vdW": [-0.24, 0.02, 12.4, 12.4, 12.4], "RPBE": [0.08, 0.33, 9.0, 9.6, 10.0], "bonds_at_the_saddle": "Al–I 3.23 Å", "log10_prefactor": 12.5}, {"step": "Sc* → Sc(s)", "reaction_energy_eV": {"rev-vdW-DF2": -0.43, "r²SCAN+rVV10": -0.4, "optB88-vdW": -0.45, "RPBE": -0.41}}, {"step": "1/2 Sc(s) + Al* → 1/2 ScAl2(s)", "times": "2", "reaction_energy_eV": {"rev-vdW-DF2": -0.8, "r²SCAN+rVV10": -0.86, "optB88-vdW": -0.74, "RPBE": -0.82}}, {"step": "ScAl2(s) + Al* → Al3Sc(s)", "reaction_energy_eV": {"rev-vdW-DF2": -0.48, "r²SCAN+rVV10": -0.39, "optB88-vdW": -0.41, "RPBE": -0.42}}]}, {"dose": "H2", "sum": "6 H2(g) + 12 I* → 12 HI(g)", "steps": [{"step": "H2(g) → H2*", "times": "6", "rev-vdW-DF2": [-0.28, 0.0, 5.8, 5.7, 5.7], "r²SCAN+rVV10": [-0.3, 0.0, 5.8, 5.7, 5.7], "optB88-vdW": [-0.27, 0.0, 5.8, 5.7, 5.7], "RPBE": [-0.09, 0.0, 4.9, 5.0, 5.1]}, {"step": "H2* → 2 H*", "times": "6", "note": "Its top is the highest of several saddles.", "rev-vdW-DF2": [-0.59, 0.46, 8.2, 8.9, 9.3], "r²SCAN+rVV10": [-0.71, 0.43, 8.6, 9.2, 9.6], "optB88-vdW": [-0.6, 0.5, 7.8, 8.5, 9.1], "RPBE": [-0.52, 0.52, 7.7, 8.4, 8.9], "bonds_at_the_saddle": "H–H 1.01 Å", "log10_prefactor": 12.9}, {"step": "H* + I* → HI*", "times": "12", "rev-vdW-DF2": [1.83, 1.94, -6.6, -3.0, -0.5], "r²SCAN+rVV10": [1.99, 2.08, -8.1, -4.2, -1.5], "optB88-vdW": [1.85, 1.96, -6.9, -3.2, -0.6], "RPBE": [1.68, 1.77, -4.9, -1.6, 0.8], "bonds_at_the_saddle": "I–H 1.65 Å", "log10_prefactor": 14.0}, {"step": "HI* → HI(g)", "times": "12", "rev-vdW-DF2": [0.53, 0.53, 9.3, 10.1, 10.7], "r²SCAN+rVV10": [0.53, 0.53, 9.4, 10.2, 10.8], "optB88-vdW": [0.56, 0.56, 9.0, 9.9, 10.5], "RPBE": [0.1, 0.1, 13.0, 13.1, 13.1], "log10_prefactor": 14.8}]}]}, "competing_reactions": {"fastest_steps_of_each_reactant_and_ligand": {"ScBr3*": [{"step": "ScBr3* + AlI2* → AlBrI2* + ScBr2*", "values": "as above"}, {"step": "ScBr3* → ScBr2* + Br*", "rev-vdW-DF2": [0.66, 4.1, 5.6, 6.6], "r²SCAN+rVV10": [0.68, 0.87, 3.3, 4.9, 6.0], "optB88-vdW": [0.7, 0.81, 3.9, 5.4, 6.5], "RPBE": [0.65, 0.76, 4.5, 5.9, 6.9], "bonds_at_the_saddle": "Sc–Br 4.55 Å", "log10_prefactor": 12.5}, {"step": "ScBr3* + Al* → ScBr2* + AlBr*", "rev-vdW-DF2": [0.81, 0.95, 2.4, 4.2, 5.4], "r²SCAN+rVV10": [0.77, 0.95, 2.4, 4.1, 5.4], "optB88-vdW": [0.86, 0.98, 2.1, 3.9, 5.2], "RPBE": [0.48, 0.71, 4.9, 6.3, 7.2], "bonds_at_the_saddle": "Sc–Br 4.57 Å, Br–Al 2.36 Å", "log10_prefactor": 12.5}, {"step": "ScBr3* → ScBr3(g)", "rev-vdW-DF2": [3.21, 3.21, -15.8, -10.0, -6.0], "r²SCAN+rVV10": [3.36, 3.36, -17.4, -11.3, -7.1], "optB88-vdW": [3.29, 3.29, -16.6, -10.7, -6.5], "RPBE": [1.97, 1.97, -2.6, 0.9, 3.3], "log10_prefactor": 18.3}], "AlI3*": [{"step": "AlI3* → AlI2* + I*", "values": "as above"}, {"step": "AlI3* → AlI3(g)", "rev-vdW-DF2": [2.52, 2.52, -9.4, -4.9, -1.7], "r²SCAN+rVV10": [2.53, 2.53, -9.5, -5.0, -1.8], "optB88-vdW": [2.54, 2.54, -9.6, -5.0, -1.9], "RPBE": [1.27, 1.27, 4.0, 6.1, 7.6], "log10_prefactor": 17.3}], "H2*": [{"step": "H2* → H2(g)", "rev-vdW-DF2": [0.28, 0.28, 11.8, 12.1, 12.3], "r²SCAN+rVV10": [0.3, 0.3, 11.5, 11.9, 12.2], "optB88-vdW": [0.27, 0.27, 11.9, 12.2, 12.4], "RPBE": [0.09, 0.09, 13.0, 13.1, 13.1], "log10_prefactor": 14.6}, {"step": "H2* → 2 H*", "values": "as above"}, {"step": "H2* + Br* → HBr* + H*", "rev-vdW-DF2": [1.31, 1.4, -1.2, 1.3, 3.0], "r²SCAN+rVV10": [1.3, 1.4, -1.1, 1.3, 3.1], "optB88-vdW": [1.33, 1.42, -1.4, 1.1, 2.9], "RPBE": [1.19, 1.27, 0.2, 2.4, 4.0], "bonds_at_the_saddle": "H–H 1.81 Å, H–Br 1.46 Å", "log10_prefactor": 13.6}]}, "the_precursor_alone": {"about": "One dose and purge of the precursor on the clean face at 400 °C, in rev-vdW-DF2's simulation.", "gases_given_off_less_taken_up_per_nm2": {"[ScBr3]2(g)": -1.1, "ScBr3(g)": -0.4, "AlBr(g)": 0.038}, "left_on_each_nm2": {"ScBr3*": 2.5, "Al*": 0.26}, "one_of_its_routes": "[ScBr3]2(g) → 2 ScBr3*", "steps": [{"step": "[ScBr3]2(g) → 2 ScBr3*", "values": "as above"}]}, "by_thermodynamics": {"about": "Each reactant's most favourable overall reaction by itself or with the film, whatever its rate, among the calculated solids and this network's gases, by rev-vdW-DF2's free energy at 300 °C.", "ScBr3": {"reaction": "[ScBr3]2(g) → 2 ScBr3(s)", "electronic energy, and free energy at 200, 300 and 400 °C with each gas at 1 bar, in eV": {"rev-vdW-DF2": [-2.66, -1.45, -1.22, -0.98], "r²SCAN+rVV10": [-3.05, -1.84, -1.6, -1.37], "optB88-vdW": [-3.05, -1.84, -1.6, -1.37], "RPBE": [-0.47, 0.73, 0.97, 1.2]}, "agreement": "The functionals disagree on the sign at 300 °C, where they differ by up to 2.57 eV, or 191% of its mean size."}, "AlI3": {"reaction": "Al3Sc(s) + AlI3(g) → ScI3(s) + 4 Al(s)", "electronic energy, and free energy at 200, 300 and 400 °C with each gas at 1 bar, in eV": {"rev-vdW-DF2": [-1.68, -0.82, -0.65, -0.49], "r²SCAN+rVV10": [-2.0, -1.14, -0.98, -0.82], "optB88-vdW": [-1.82, -0.96, -0.63], "RPBE": [-0.49, 0.37, 0.53, 0.69]}}, "H2": "none"}, "decomposition_in_the_gas": {"method": "Single points in Gaussian bases in our DFT code, on PBE0-D3(BJ) structures, for the single steps that a search with the learned potential OrbMol-v2 found likeliest. Saddles have transition-state theory's rates, and bonds that break without one a ceiling, from rejoining at every collision. The rates are for 10 Pa of the vapour in 100 Pa of N2, and are forward ones alone, so less is lost where the products rejoin. Surfaces, chains and routes of several steps aren't counted, and can be far faster. Against 5 measured rates of silanes' and aluminium alkyls' eliminations at high pressure, the rates were off by a mean factor of 18.1 in ωB97M-V, 19.8 in PBE0-D3(BJ) and 86.0 in r²SCAN-D4. As free-energy barriers, in ωB97M-V, 8 differences between them of over 0.2 eV (0.68 on average) were 29% off, and 100% had the right sign. So ωB97M-V missed our pass mark (tenfold, with differences under 50% off and 85% right in sign). No transition metal's rate was checked, nor the slowing at low pressure. These rates aren't in the simulation.", "ScBr3": {"fastest_at_400_°C": "ScBr3 → ScBr2 + Br", "doubts": ["Some of these results are doubtful; see the notes after them."], "log10 of the calculated channels' forward rate per second at 200, 300 and 400 °C": {"ωB97M-V": [-34.6, -25.2, -18.7], "PBE0-D3(BJ)": [-36.3, -26.6, -19.9], "r²SCAN-D4": [-37.4, -27.5, -20.7], "ωB97M(2)": [-37.2, -27.4, -20.6], "CCSD(T)": [-40.9, -30.4, -23.1]}, "notes_on_the_results": {"doubts": ["These are the rates of the route through single ScBr3 alone, and neither the vapour's rate nor a ceiling on it: at 300 °C it's mostly oligomers, which may decompose far faster by themselves.", "The splitting of Sc2Br6 isn't counted as decomposition. In ωB97M-V, under 0.1% of the formula units in 10 Pa are single ScBr3 at 100 °C, and 17.3% at 400 °C. The total lacks their reactions with each other, and the oligomers' own channels."]}}, "AlI3": {"fastest_at_400_°C": "AlI3 → AlI2 + I", "log10 of a ceiling on the calculated channels' forward rate per second at 200, 300 and 400 °C": {"ωB97M-V": [-21.0, -15.3, -11.3], "PBE0-D3(BJ)": [-20.9, -15.2, -11.2], "r²SCAN-D4": [-20.4, -14.8, -10.9], "ωB97M(2)": [-22.0, -16.1, -12.0], "CCSD(T)": [-21.9, -16.1, -12.0]}, "notes_on_the_results": {"doubts": ["The splitting of Al2I6 isn't counted as decomposition. In ωB97M-V, 14.1% of the formula units in 10 Pa are single AlI3 at 100 °C, and 100% at 400 °C. The total lacks their reactions with each other, and the oligomers' own channels."]}}, "H2": {"fastest_at_400_°C": "H2 → 2 H", "log10 of a ceiling on the calculated channels' forward rate per second at 200, 300 and 400 °C": {"ωB97M-V": [-39.8, -31.6, -25.8], "PBE0-D3(BJ)": [-38.0, -30.1, -24.5], "r²SCAN-D4": [-39.4, -31.3, -25.6], "ωB97M(2)": [-39.8, -31.6, -25.8], "CCSD(T)": [-40.2, -31.9, -26.1]}}}}, "simulated_growth": {"about": "Simulated every 25 °C. Growth is the metal's atoms a nm² in the last cycle, and counts from 0.15. It's unlimited, as in chemical vapour deposition, if it's over 30 or if a dose of the precursor by itself still deposits over a quarter as much after 200 to 1,900 s of it, on the shared steps, which lack any traps or routes that this cycle's add. That deposit may then still be changing, by tenfold or more. What one reactant deposits otherwise is named at about that share, and etching is a net loss of the metal. Such rates assume an endless supply of gas. Self-limited growth needn't be saturated, since the cycle may clear the residues that stop a reactant by itself. A window is where growth is self-limited, the metal's share of the deposit is within 9 at.% of the film's, the precursor doesn't go on depositing with its residues, and no foreign solid is named. One is named only if it's favoured at the end of every dose (in unlimited growth, of the precursor's), among the elements and the incomplete set of compounds, nearly all binary, that were calculated. The face also has to hold over one atom a nm² of each of its foreign elements, even if only in whole ligands, so a solid may be favoured within a window too. Of several, the one that gains most for each of its atoms is named, though another may be more stable. All four functionals put every checked deposition from a halide, a carbonyl or RuO4 too far uphill, by about half of its enthalpy's mean size, so a lack of growth, or etching, may be false even where they agree.", "doubt": "ScI3 leaves as fast as its vapour pressure in the model allows at 250 to 300 °C in rev-vdW-DF2; 300 to 350 °C in r²SCAN+rVV10; 300 to 375 °C in optB88-vdW. That rate is an upper bound, and the pressure can be several powers of ten off, so any etching, onset or end of growth there is unsure. In rev-vdW-DF2 ScBr3's dose is over 10,000 times its vapour pressure at 50 to 325 °C, so it would probably just condense there. The model doesn't let it, so any growth there may be false. In rev-vdW-DF2 at 325 to 400 °C a dose converts or removes nearly all of the main solid in the one layer within reach, so with a deeper reach it might go on.", "rev-vdW-DF2": {"outcomes": {"50 to 225 °C": "no growth of Al3Sc, with solid ScI3 favoured", "250 °C": "no growth of Al3Sc", "275 to 300 °C": "etching", "325 to 650 °C": "etching; a dose converts or removes nearly all of the main solid within reach, so the amounts may depend on that assumed depth"}, "°C": [100, 150, 200, 250, 300, 350, 400], "Sc in a cycle": [0, 0, 0, -0.029, -1.2, -3.8, -3.8], "Al in a cycle": [0, 0, -0.012, -0.088, -3.7, -11, -11], "Sc from the precursor alone": [0, 0, 0, 0, 0, 0, 0], "at_250_°C_where_the_cycles_give_no_growth": {"left_on_each_nm2": {"ScBr3*": 2.6, "ScI3*": 2.2, "Al*": 0.17}}}, "r²SCAN+rVV10": {"outcomes": {"50 to 275 °C": "no growth of Al3Sc, with solid ScI3 favoured", "300 °C": "no growth of Al3Sc", "325 °C": "no growth of Al3Sc, with solid ScI3 favoured", "350 to 375 °C": "no growth of Al3Sc", "400 to 425 °C": "etching", "450 to 650 °C": "etching; a dose converts or removes nearly all of the main solid within reach, so the amounts may depend on that assumed depth"}, "°C": [100, 150, 200, 250, 300, 350, 400], "Sc in a cycle": [0, 0, 0, 0, 0, -0.024, -0.28], "Al in a cycle": [0, 0, 0, -0.0055, 0, -0.071, -0.83], "Sc from the precursor alone": [0, 0, 0, 0, 0, 0, 0], "still_changing_in_the_last_cycle": "250 °C", "at_375_°C_where_the_cycles_give_no_growth": {"left_on_each_nm2": {"Al*": 4.1, "ScBr3*": 1.2, "ScI3*": 1.2, "I*": 0.98}}}, "optB88-vdW": {"outcomes": {"50 to 250 °C": "no growth of Al3Sc, with solid ScI3 favoured", "275 to 300 °C": "no growth of Al3Sc", "325 °C": "etching", "350 to 650 °C": "etching; a dose converts or removes nearly all of the main solid within reach, so the amounts may depend on that assumed depth"}, "°C": [100, 150, 200, 250, 300, 350, 400], "Sc in a cycle": [0, 0, -0.013, 0, -0.046, -1.7, -3.8], "Al in a cycle": [0, -0.0077, -0.04, -0.016, -0.16, -5.2, -11], "Sc from the precursor alone": [0, 0, 0, 0, 0, 0, 0], "still_changing_in_the_last_cycle": "150 to 175 and 225 °C", "where_the_film_loses_almost_only_Al,_which_can't_last": "250 °C", "at_300_°C_where_the_cycles_give_no_growth": {"left_on_each_nm2": {"ScBr3*": 2.5, "ScI3*": 2.2}}}, "RPBE": {"outcomes": {"50 °C": "no growth of Al3Sc, with solid ScH2 favoured", "75 to 200 °C": "no growth of Al3Sc", "225 to 250 °C": "etching", "275 to 650 °C": "etching; a dose converts or removes nearly all of the main solid within reach, so the amounts may depend on that assumed depth"}, "°C": [100, 150, 200, 250, 300, 350, 400], "Sc in a cycle": [-0.038, 0, -0.053, -1.4, -3.8, -3.8, -3.8], "Al in a cycle": [-0.12, -0.011, -0.16, -4.1, -11, -11, -11], "Sc from the precursor alone": [0, 0, 0, 0, 0, 0, 0], "still_changing_in_the_last_cycle": "50 °C", "at_200_°C_where_the_cycles_give_no_growth": {"left_on_each_nm2": {"I*": 1.5, "ScBr3*": 0.56, "Al*": 0.41, "ScBr2*": 0.14}}}, "rev-vdW-DF2, if every adsorbate crowds every other": {"50 to 175 °C": "no growth of Al3Sc", "200 to 250 °C": "no growth of Al3Sc, with solid ScI3 favoured", "275 °C": "etching, with solid ScI3 favoured", "300 °C": "etching", "325 to 650 °C": "etching; a dose converts or removes nearly all of the main solid within reach, so the amounts may depend on that assumed depth"}, "rev-vdW-DF2, if a metal atom can join or leave the film with one halogen, as at a kink": {"50 to 200 °C": "no growth of Al3Sc, with solid ScI3 favoured", "225 to 250 °C": "no growth of Al3Sc", "275 to 300 °C": "etching", "325 to 650 °C": "etching; a dose converts or removes nearly all of the main solid within reach, so the amounts may depend on that assumed depth"}}, "one_simulated_cycle": {"about": "Cycle 4 of rev-vdW-DF2's simulation at 400 °C, on each nm². Only the largest amounts are given.", "doses": [{"dose": "ScBr3", "gases_given_off_less_taken_up": {"[ScBr3]2(g)": -0.65, "AlBr(g)": 0.33, "ScBr3(g)": -0.2, "AlBr3(g)": 0.073, "AlBr2I(g)": 0.012, "AlI(g)": 0.011}, "left_after_its_purge": {"Al*": 2.7, "ScBr3*": 2.5, "ScI3*": 1.2, "I*": 0.24}, "change_in_solids": {"Al3Sc(s)": -1.1, "ScAl2(s)": 0.035}}, {"dose": "AlI3", "gases_given_off_less_taken_up": {"AlI(g)": 24, "AlI3(g)": -17, "ScI3(g)": 5.2, "AlBrI2(g)": 3.9, "I2(g)": 0.69, "I(g)": 0.095}, "left_after_its_purge": {"I*": 6.1, "ScBr3*": 1.2, "Br*": 0.18}, "change_in_solids": {"Al3Sc(s)": -2.7, "ScAl2(s)": -0.035}}, {"dose": "H2", "gases_given_off_less_taken_up": {"HI(g)": 2.3, "H2(g)": -1.1}, "left_after_its_purge": {"I*": 3.7, "ScBr3*": 1.1, "Br*": 0.28}, "change_in_solids": {}}]}, "simulated_window_up_to_400_°C": {"rev-vdW-DF2": "none", "r²SCAN+rVV10": "none", "optB88-vdW": "none", "RPBE": "none", "agreement": "No functional has one.", "rev-vdW-DF2, if every adsorbate crowds every other": "none", "rev-vdW-DF2, if the steps whose tops weren't found have no barrier": "none", "rev-vdW-DF2, if a metal atom can join or leave the film with one halogen, as at a kink": "none"}}